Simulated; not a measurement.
{"formula": "MnCo0.5Ni0.5Si", "space_group": "Pnma", "property": "random alloy", "of": {"alloy": "MnCo1-xNixSi", "x": 0.5}, "method": {"name": "r²SCAN on a special quasirandom cell of 60 atoms, at 0 K and without the entropy of mixing", "program": "The DFT code, and icet 4.0 for the arrangement", "known_error": "We have no test on such alloys, and in our tests on eight alloys of two metals, the mixing energy missed the measured or fitted one by 17 meV per atom on average, and by 48 in Cu–Au."}, "notes": ["The cell's spins were started in the ferromagnetic order that was found for MnCoSi, but any on Ni as they lie in MnNiSi. No other start was tried, so a lower state may exist, and a real alloy's spins may be disordered. The mixing energy is taken from each end member's own lowest state, which for MnNiSi is ferromagnetic.", "In our tests on metals, r²SCAN made strong magnets' moments 14% too large on average, and gave moments to many that have no magnetic order, which can also shift a mixing energy.", "The distances are means over each shared site's 4 nearest atoms.", "r²SCAN puts the magnetic metals Cr, Fe and Co too low in energy beside many of their compounds, so one that has been made can seem unstable, most of all where that element is among its competing phases. In our tests, the formation energies of CoSb, Co₂P, Zr₂Co, HfCo₂, FeGe, FeSi and Cr₃Si lay about 0.1 to 0.2 eV per atom above measured ones, but those of Pt's alloys with Cr or Fe (CrPt₃, FePt, FePt₃ and Fe₃Pt) lay about as far below."], "values": {"mixing_energy_meV_per_atom": 12.2, "interaction_parameter_eV_per_shared_site": 0.146, "formation_energy_eV_per_atom": -0.484, "net_spin_moment_μB_per_atom": 1.15, "mean_sizes_of_spin_moments_in_atomic_spheres_μB": {"Mn": 3.22, "Co": 0.75, "Ni": 0.15, "Si": 0.11}, "density_g_per_cm3": 6.58, "volume_Å3_per_atom": 11.94, "volume_above_vegards_law_percent": -0.4, "mean_nearest_neighbour_distances_Å": {"Co–Si": 2.25, "Ni–Si": 2.26}}, "structure": {"cell": {"a": 5.829, "b": 3.608, "c": 6.812}, "sites": [["Mn", "4c", 0.0257, 0.25, 0.1772], [{"Co": 0.5, "Ni": 0.5}, "4c", 0.1509, 0.25, 0.5597], ["Si", "4c", 0.2684, 0.25, 0.8742]], "relaxed_in": "r²SCAN", "starting_structure": "one between the relaxed MnCoSi and MnNiSi, both begun in the structure of MnCoSi, which is a measured one from the Crystallography Open Database"}, "ground_state": {"method": "r²SCAN", "program": "dft", "energy_above_hull_meV_per_atom": 12}, "notes_on_the_results": {"notes": ["The mixing energy takes the end members on the cell's own k-points, and would be 12.3 meV per atom with them on their usual meshes. In our tests on small cells of metals, the k-points left errors of up to 4 meV per atom in the mixing energy.", "The structure is the supercell's average, in MnCoSi's symmetry, and the atoms lie up to 0.06 Å from its sites. A learned potential took the relaxation's first steps, and DFT finished it.", "The formation energy is relative to antiferromagnetic δ-Mn (lower in r²SCAN than its usual form), ferromagnetic fcc Co (lower in r²SCAN than its usual form), ferromagnetic fcc Ni and diamond Si."]}, "run_times": {"this_property": ["r²SCAN single point, 13 runs (spin-polarised): from 12 s (12 atoms, 72 k-points) to 64 s (12 atoms, 600 k-points) on 4 vCPUs, summing to 7.6 min.", "r²SCAN single point, 2 runs (24 atoms, spin-polarised): 3 s (160 k-points, light settings) and 4 s (300 k-points) on one H100 GPU.", "r²SCAN relaxation (12 atoms, 280 k-points, spin-polarised, 6 steps): 15 s on 16 vCPUs (AMD EPYC).", "r²SCAN relaxation, 2 runs (12 atoms, spin-polarised): 46 s (600 k-points, 5 steps) and 84 s (280 k-points, 6 steps) on 4 vCPUs.", "r²SCAN relaxation (24 atoms, 175 k-points, spin-polarised, 6 steps): 5 s on one H100 GPU.", "r²SCAN single point, 4 runs (spin-polarised, light settings): from 2.2 min (12 atoms, 320 k-points) to 2.8 min (24 atoms, 160 k-points) on 4 vCPUs (Intel Xeon 6975P-C), summing to 10 min.", "r²SCAN single point with band energies (12 atoms, 600 k-points, bands at 256 k-points, spin-polarised): 4 s on one H100 GPU.", "r²SCAN single point with band energies (12 atoms, 600 k-points, bands at 8 k-points, spin-polarised): 47 s on 4 vCPUs (Intel Xeon 6975P-C).", "The learned potential PET-OMat, first guess at the structure, which DFT may not use (12 atoms): 11 s on 4 vCPUs (AMD EPYC).", "r²SCAN single point (12 atoms, 60 k-points, spin-polarised): 19 s on 4 vCPUs (Intel Xeon).", "r²SCAN single point, 22 runs (spin-polarised): from 6 s (12 atoms, 384 k-points, light settings) to 4.3 min (60 atoms, 140 k-points) on 16 vCPUs, summing to 15 min.", "r²SCAN relaxation, 4 runs (spin-polarised): from 19 s (12 atoms, 280 k-points, 6 steps) to 10 min (60 atoms, 60 k-points, 5 steps) on 16 vCPUs (Intel Xeon), summing to 12 min.", "r²SCAN single point with band energies (12 atoms, 600 k-points, bands at 270 k-points, spin-polarised): 39 s on 16 vCPUs (Intel Xeon).", "The learned potential PET-OMat, relaxations of the shaken end members, with the choice of their supercell (60 atoms): 28 s on 4 vCPUs (AMD EPYC).", "icet and the learned potential PET-OMat, search for a special quasirandom structure, and its relaxation to start DFT from (60 atoms): 27 s on 4 vCPUs (AMD EPYC).", "Together these used 9.0 vCPU-hours and 15 s of an H100.", "Its runs, timed or not, include those on its pure end members."]}}